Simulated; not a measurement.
{"formula": "Dy4Si2O7S3", "space_group": "I4_1/amd", "property": "electric field gradients and quadrupole couplings", "method": {"name": "r²SCAN", "program": "our DFT code", "known_error": "In our tests on 74 crystals, 83 quadrupole couplings of various elements lay typically 10% from the measured ones, and within 25% four times in five, though small ones can be far off."}, "notes": ["The gradients are for atoms at rest. Vzz is the tensor's principal value of largest size. A coupling is the size of eQVzz/h, for the isotope's tabulated quadrupole moment Q (Stone, IAEA, INDC(NDS)-0833, 2021). A site's number counts its element's sites in the structure's order.", "Any hyperfine field from the 4f moments of Dy is left out.", "The remaining notes are on the crystal's structure and ground state.", "Dy is calculated as trivalent, with its 4f electrons held in the core, so their moment and levels are left out. Its PAW file is pslibrary's, regenerated with an added f projector that was set by agreement with VASP.", "The gap in r²SCAN is usually too narrow, but the 4f levels that are left out, above all Pr's and Tb's, can really lie inside a wide gap, and make the real one narrower still."], "caution": "Some of these results are doubtful; see the notes after them.", "values": {"sites": {"Dy1": {"Vzz_1e21_V_per_m2": null}, "Dy2": {"Vzz_1e21_V_per_m2": null}, "Si": {"Vzz_1e21_V_per_m2": 2.72, "asymmetry": 0.97}, "O1": {"Vzz_1e21_V_per_m2": 7.22, "asymmetry": 0.25, "Vzz_axis": "at right angles to c", "isotope": "17O", "quadrupole_coupling_size_MHz": 4.47, "highest_NQR_line_MHz": 1.32}, "O2": {"Vzz_1e21_V_per_m2": 3.4, "asymmetry": 0.6, "Vzz_axis": "towards a neighbouring Si", "isotope": "17O", "quadrupole_coupling_size_MHz": 2.1, "highest_NQR_line_MHz": 0.594}, "O3": {"Vzz_1e21_V_per_m2": 4.19, "asymmetry": 0.45, "Vzz_axis": "at 13° to its shortest bond (to Si)", "isotope": "17O", "quadrupole_coupling_size_MHz": 2.6, "highest_NQR_line_MHz": 0.75}, "S1": {"Vzz_1e21_V_per_m2": -5.01, "asymmetry": 0.0, "isotope": "33S", "quadrupole_coupling_size_MHz": 8.41, "highest_NQR_line_MHz": 4.2}, "S2": {"Vzz_1e21_V_per_m2": -5.95, "asymmetry": 0.0, "isotope": "33S", "quadrupole_coupling_size_MHz": 9.99, "highest_NQR_line_MHz": 4.99}, "S3": {"Vzz_1e21_V_per_m2": 3.75, "asymmetry": 0.2, "isotope": "33S", "quadrupole_coupling_size_MHz": 6.3, "highest_NQR_line_MHz": 3.17}}}, "structure": {"origin_choice": 2, "cell": {"a": 11.644, "c": 13.615}, "sites": [["Dy", "16g", 0.1722, 0.4222, 0.875], ["Dy", "16h", 0, 0.0134, 0.3408], ["Si", "16h", 0, 0.1247, 0.0961], ["O", "8e", 0, 0.25, 0.1484], ["O", "16h", 0, 0.0173, 0.1738], ["O", "32i", 0.1228, 0.1087, 0.0416], ["S", "4a", 0, 0.75, 0.125], ["S", "4b", 0, 0.25, 0.375], ["S", "16f", 0.3535, 0, 0]], "relaxed_in": "r²SCAN", "starting_structure": "a measured one from the Crystallography Open Database"}, "ground_state": {"method": "r²SCAN", "program": "our DFT code", "energy_above_hull_meV_per_atom": 0, "magnetic_order_without_4f_moments": "none"}, "notes_on_the_results": {"notes": ["In 10²¹ V/m², Vzz comes out as −9.89 (asymmetry 0.94) at Dy1 and −19.1 (asymmetry 0.11) at Dy2. That isn't given as a value, since the 4f electrons are frozen as a round shell, which leaves out their own gradient.", "By Löwdin's projections, O1's p orbital along the axis of Vzz holds 1.60 electrons, and the two across it 1.78 each on average; O2's p orbital along the axis of Vzz holds 1.64 electrons, and the two across it 1.72 each on average; O3's p orbital along the axis of Vzz holds 1.63 electrons, and the two across it 1.73 each on average. These counts move charge from anions to cations, so they compare only between sites with like neighbours, and to about 0.03 electron. In our tests an imbalance of under 0.2 electron followed the gradient poorly.", "Where the asymmetry is near 1, Vzz's sign and axis say little."]}, "run_times": {"this_property": ["Our DFT code, r²SCAN single point with electric field gradients (64 atoms, 75 k-points): 26 s on 16 vCPUs (AMD EPYC).", "Our DFT code, r²SCAN single point (64 atoms, 75 k-points): 38 s on 16 vCPUs (AMD EPYC).", "Together these used 17 vCPU-minutes."]}}